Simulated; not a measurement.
{"formula": "VTe2", "space_group": "C2/m", "property": "magnetic ground state among collinear orders", "method": {"name": "r²SCAN+rVV10", "program": "dft", "known_error": "On metals of V to Ni other than oxides and halides in our tests, it told rightly whether a magnet has a net moment or is an antiferromagnet in 82 of 96, made strong magnets' net moments 14% too large on average, and gave moments to 13 of 22 that have no magnetic order."}, "notes": ["The moments are spins alone, and a site's is that within a sphere whose radius is about 0.4 of its atom's shortest bond.", "The values with spin–orbit coupling rest on a further run, with no atom moved and the spins started along c. All the others leave it out.", "The polarisation is averaged over about 0.1 eV.", "Moments that are too large can reverse the polarisation's sign, as they do in iron.", "In our tests, without rVV10, r²SCAN made most magnetic metals' net moments too large, a few by over half. A weak moment can be several times too large, and even a large one may not be real.", "r²SCAN's large moments on V made several metals' volumes over 5% too large in our tests."], "caution": "Some of these results are doubtful; see the notes after them.", "structure": {"cell": {"a": 6.256, "b": 3.823, "c": 6.493, "beta": 90.73}, "sites": [["V", "2a", 0, 0, 0], ["Te", "4i", 0.3335, 0, 0.7443]], "relaxed_in": "r²SCAN+rVV10", "starting_structure": "a calculated one from the Materials Project"}, "values": {"magnetic_order": "ferromagnetic", "kind_of_order_is_decided_in_this_method": false, "net_moment_μB_per_formula_unit": 1.3, "magnetisation_T": 0.2, "site_moments_μB": {"V": 1.55, "Te": -0.14}, "spin_polarisation_at_fermi_level_percent": 57, "with_spin_orbit": {"sizes_of_spin_moments_μB": {"V": 1.57}, "net_spin_moment_μB_per_formula_unit": 1.33}, "without_it_on_the_same_k_points": {"sizes_of_spin_moments_μB": {"V": 1.55}, "net_spin_moment_μB_per_formula_unit": 1.29}, "list_of_orders_from_another_structure_or_filling": [{"order": "parallel spins", "energy_meV_per_magnetic_atom": 0}, {"order": "spins opposed in none of the V–V pairs at 3.67 Å and all at 6.49 Å", "energy_meV_per_magnetic_atom": 1.0}, {"order": "spins opposed in half of the V–V pairs at 3.67 Å and none at 6.49 Å", "energy_meV_per_magnetic_atom": 30}, {"order": "spins opposed in half of the V–V pairs at 3.67 Å and all at 6.49 Å", "energy_meV_per_magnetic_atom": 40}, {"order": "spins opposed in all of the V–V pairs at 3.67 Å and none at 6.49 Å", "energy_meV_per_magnetic_atom": 55}]}, "ground_state": {"method": "r²SCAN+rVV10", "program": "dft", "energy_above_hull_meV_per_atom": 99}, "notes_on_the_results": {"notes": ["By their coarse meshes of k-points, the list's energies can be several meV off.", "The runs in the list of orders had another structure, spin state or filling of the orbitals than the ground state, so their energies don't measure the coupling of its spins.", "The crystal's relaxation began in space group P-3m1 with 3 atoms in the primitive cell, and didn't keep that symmetry.", "The crystal lies 99 meV per atom above another structure of this formula, one built by analogy with a form of MnTe₂, in space group Pa-3.", "The magnetic order is undecided, since the lowest states are too close to rank with confidence. One of them has opposed spins and no net moment, and the values are for another.", "This is the lowest state found from 17 collinear starts. The list's distances and energies, per V, are from rougher runs with fewer k-points, on one structure close to the final one. With the two compared states relaxed and with the full k-points, the best other state lies 2.4 meV per V higher.", "The starting structure's symmetry leaves electrons in a partly filled degenerate level, so strains that split it were tried too, and led to this state.", "Parallel spins gain 30 meV per V on leaving the crystal's symmetry, under which the electrons share a degenerate level's orbitals equally. That comes from filling some of those orbitals rather than others, together with the distortion, and mostly from the filling if the atoms hardly move."]}}